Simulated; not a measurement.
{"formula": "HfIn", "space_group": "P2/m", "property": "relaxed structure and formation energy", "method": {"name": "r²SCAN", "program": "dft", "known_error": "On alloys and other crystals with few anions or none in our tests, it missed measured formation enthalpies by 0.05 eV per atom and volumes by 1.5% on average. Its competing phases and elements may have used any of our builds. Put on one zero, their energies agreed within 0.13 meV per atom in nine of ten, but about one magnetic run in fifty ended in another state."}, "notes": ["A learned potential took the relaxation's first steps, and DFT finished it. No distortion of lower symmetry was looked for, except any that an order of spins or orbitals brings, so the crystal may be unstable against one.", "The values with spin–orbit coupling rest on a further run, with no atom moved. All the others leave it out.", "The hull is built from a list of measured and predicted phases of these elements, in the same method. Most of those were relaxed by a learned potential and then loosely by DFT, which in a few left the potential's cell as it was.", "In our tests the cohesive energies of 22 transition metals missed by 0.4 eV per atom on average, and a compound carries its elements' errors in proportion.", "The states at the Fermi level are averaged over about 0.1 eV.", "A label such as Hf1 counts that element's sites, in the structure's order.", "The formation energy is relative to hcp Hf and tetragonal In."], "structure": {"cell": {"a": 5.386, "b": 3.128, "c": 7.862, "beta": 103.2}, "sites": [["Hf", "1a", 0, 0, 0], ["Hf", "2m", 0.2135, 0, 0.6735], ["In", "1e", 0.5, 0.5, 0], ["In", "2n", 0.278, 0.5, 0.3373]], "relaxed_in": "r²SCAN", "before_relaxation": {"source": "a calculated one from the Alexandria database", "space_group": "P2/m", "cell": {"a": 5.425, "b": 3.13, "c": 7.921, "beta": 103.13}, "sites": [["Hf", "1a", 0, 0, 0], ["Hf", "2m", 0.2123, 0, 0.6728], ["In", "1e", 0.5, 0.5, 0], ["In", "2n", 0.2782, 0.5, 0.3371]]}}, "values": {"formation_energy_eV_per_atom": -0.198, "energy_above_hull_meV_per_atom": 60, "cohesive_energy_eV_per_atom": 4.58, "band_gap_eV": 0.0, "states_at_fermi_level_per_eV_per_atom": 0.72, "unenhanced_sommerfeld_coefficient_mJ_per_K2_per_mol_of_atoms": 1.69, "density_g_per_cm3": 11.33, "volume_Å3_per_atom": 21.49, "magnetic_order": "none", "formation_energy_with_spin_orbit_eV_per_atom": -0.199, "band_gap_with_spin_orbit_eV": 0.0, "states_at_fermi_level_with_spin_orbit_per_eV_per_atom": 0.73, "dimensions_of_bonding": 3, "is_polar": false, "nearest_neighbours_Å": {"Hf–Hf": 3.04, "Hf–In": 3.06}, "neighbours": {"Hf1": "4 Hf (2 at 3.04 and 2 at 3.13 Å) and 8 In (4 at 3.11 and 4 at 3.15 Å) [cuboctahedron]", "Hf2": "4 Hf (1 at 3.04, 2 at 3.13 and 1 at 3.14 Å) and 8 In at 3.06 to 3.17 Å [anticuboctahedron]", "In1": "8 Hf (4 at 3.10 and 4 at 3.11 Å) and 4 In (2 at 3.13 and 2 at 3.15 Å) [cuboctahedron]", "In2": "8 Hf at 3.06 to 3.17 Å and 4 In (1 at 3.08, 2 at 3.13 and 1 at 3.15 Å) [anticuboctahedron]"}, "lowest_mixture_of_other_formulas": [{"formula": "Hf5In3", "space_group": "P4/mmm", "share_of_atoms": 0.632, "formation_energy_eV_per_atom": -0.231, "structure_is_from": "Alexandria"}, {"formula": "Hf2In5", "space_group": "P4/mbm", "share_of_atoms": 0.368, "formation_energy_eV_per_atom": -0.251, "structure_is_from": "the Materials Project"}], "energy_above_that_mixture_meV_per_atom": 41}, "notes_on_the_results": {"notes": ["The crystal lies 60 meV per atom above another structure of this formula, one built by analogy with a form of ZrIn, in space group P4/mmm. That structure has a formation energy of −0.257 eV per atom and 21.3 Å³ per atom, and is listed with 2 atoms in its primitive cell. On its own mesh of k-points, that structure's gap is zero in r²SCAN.", "No lower state came from starting with parallel or opposed spins. The first, coarse run had moments, which died in the relaxation."]}, "run_times": {"relaxation_and_ground_state": ["The learned potential PET-MAD, first guess at the structure, which DFT may not use (6 atoms): 11 s on 4 vCPUs (AMD EPYC).", "r²SCAN single point, 9 runs (6 atoms): from 6 s (270 k-points, light settings) to 89 s (700 k-points) on 4 vCPUs, summing to 4.8 min.", "r²SCAN single point, 4 runs (12 atoms, 144 k-points, spin-polarised, light settings): 17 to 23 s each on 16 vCPUs (Intel Xeon), summing to 84 s.", "r²SCAN relaxation, 3 runs (6 atoms): from 21 s (700 k-points, 4 steps) to 36 s (288 k-points, spin-polarised, 6 steps) on 16 vCPUs (Intel Xeon), summing to 83 s.", "r²SCAN single point with band energies (6 atoms, 336 k-points, bands at 486 k-points): 22 s on 16 vCPUs (Intel Xeon).", "r²SCAN single point with density of states (6 atoms, 150 k-points, 1,200-point k-mesh for the density of states): 17 s on 16 vCPUs (Intel Xeon).", "r²SCAN+SOC single point with density of states (6 atoms, 150 k-points, 1,200-point k-mesh for the density of states): 37 s on 16 vCPUs (Intel Xeon).", "Together these used 85 vCPU-minutes."]}}